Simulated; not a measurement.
{"formula": "Na2BeSnAs2", "space_group": "P3m1", "property": "effective masses", "method": {"name": "r²SCAN without spin–orbit coupling or phonons, as the bare bands' conductivity masses, averaged over each edge's carriers at 300 K", "program": "The DFT code and BoltzTraP2 26.3.1", "known_error": "In our tests against HSE06 with spin–orbit coupling, r²SCAN's mean masses were 8% off for the electrons of 12 semiconductors and 13% off for the holes of nine, which were mostly too light."}, "notes": ["A carrier's mass is the harmonic mean over directions.", "The distance to the next band is the least at one k-point, among the states within 0.1 eV of the edge.", "Spin–orbit coupling on its heavy atoms can change the masses markedly.", "Spin–orbit coupling splits a degenerate valence top, and can make the holes' density-of-states mass lighter.", "Values are capped at 50 mₑ. A heavier mass is only rough, and the interpolation's noise can make it far too light.", "The remaining notes are on the crystal's structure and ground state.", "With spin–orbit coupling a gap in r²SCAN is usually too narrow, so it needn't be nearer the real one than the gap without."], "values": {"electron_mass_mₑ": 0.43, "electron_masses_by_direction_mₑ": {"in the ab plane": 0.43, "along c": 0.41}, "electron_density_of_states_mass_mₑ": 0.9, "effective_density_of_conduction_states_at_300_K_per_cm3": 2.1e+19, "conduction_bottom_at": "L", "distance_to_the_next_conduction_band_eV": 1.06, "hole_mass_mₑ": 0.48, "hole_masses_by_direction_mₑ": {"in the ab plane": 0.32, "along c": "over 50"}, "hole_density_of_states_mass_mₑ": 1.8, "effective_density_of_valence_states_at_300_K_per_cm3": 6.2e+19, "valence_top_at": "Γ", "distance_to_the_next_valence_band_eV": 0.0}, "structure": {"cell": {"a": 3.893, "c": 10.544}, "sites": [["Na", "1a", 0, 0, 0], ["Na", "1a", 0, 0, 0.4232], ["Be", "1b", "1/3", "2/3", 0.2112], ["Sn", "1c", "2/3", "1/3", 0.7482], ["As", "1b", "1/3", "2/3", 0.6146], ["As", "1c", "2/3", "1/3", 0.2088]], "relaxed_in": "r²SCAN", "starting_structure": "a calculated one from the Open Quantum Materials Database"}, "ground_state": {"method": "r²SCAN", "program": "dft", "energy_above_hull_meV_per_atom": 27, "magnetic_order": "none"}, "notes_on_the_results": {"notes": ["Holes, whose edge lies at Γ: 0.32 mₑ in the ab plane and 1400 along c, with a harmonic mean of 0.48. Their density-of-states mass, with all bands and valleys, is 1.83 mₑ. Two bands meet at the edge, to within 5 meV.", "The remaining notes are on the crystal's structure and ground state.", "At its size, the gap in r²SCAN is typically 20 to 40% too narrow, by our tests, and can be under half the real one."]}, "run_times": {"this_property": ["r²SCAN single point with band energies, 5 runs (6 atoms, 192 k-points): from 10 s (bands at 1 k-point) to 32 s (bands at 236 k-points) on 4 vCPUs (Intel Xeon), summing to 1.7 min.", "r²SCAN single point with band energies, 2 runs (6 atoms, 192 k-points, bands at 320 k-points): 8 to 11 s each on 16 vCPUs (Intel Xeon).", "BoltzTraP2, band interpolation and Boltzmann transport (6 atoms, 3 bands, 610 irreducible k-points): 42 s on 4 vCPUs (AMD EPYC).", "Together these used 15 vCPU-minutes."]}}